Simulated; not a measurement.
{"formula": "TiNb2O7", "space_group": "Cm", "property": "large polarons", "method": {"name": "r²SCAN, by Fröhlich's model and Feynman's solution of it, from the band masses, the Born charges and the vibrations at Γ", "program": "dft", "known_error": "In our tests on six simple semiconductors and halides, the electrons' coupling lay within 20% of the value that follows from measurements in five (listed by Devreese, arXiv:cond-mat/0004497) and was half of it in CuCl (whose measured phonon we took from memory), and holes, edges of d or f bands and compounds of Pb, Bi or Po weren't tested."}, "notes": ["Masses are in electron masses, at the polar phonons' energy from each band edge, and α is the Fröhlich coupling. The model leaves out short-range forces, which can trap a carrier whatever its α.", "The remaining notes are on the crystal's structure and ground state.", "The gap in r²SCAN is typically 20 to 30% too narrow, by our tests."], "caution": "Some of these results are doubtful; see the notes after them.", "structure": {"cell": {"a": 20.539, "b": 3.77, "c": 12.015, "beta": 120.13}, "sites": [["Ti", "2a", 0, 0, 0], ["Ti", "2a", 0.0789, 0, 0.6451], ["Ti", "2a", 0.2908, 0, 0.3643], ["Nb", "2a", 0.11, 0, 0.3649], ["Nb", "2a", 0.1818, 0, 0.0055], ["Nb", "2a", 0.7069, 0, 0.6413], ["Nb", "2a", 0.8213, 0, 0.0083], ["Nb", "2a", 0.892, 0, 0.6343], ["Nb", "2a", 0.9248, 0, 0.3746], ["O", "2a", 0.0259, 0, 0.4222], ["O", "2a", 0.048, 0, 0.1972], ["O", "2a", 0.0995, 0, 0.0188], ["O", "2a", 0.1261, 0, 0.815], ["O", "2a", 0.1736, 0, 0.6023], ["O", "2a", 0.2067, 0, 0.3805], ["O", "2a", 0.2504, 0, 0.1974], ["O", "2a", 0.2936, 0, 1.003], ["O", "2a", 0.3708, 0, 0.5817], ["O", "2a", 0.4037, 0, 0.3845], ["O", "2a", 0.4991, 0, -0.0004], ["O", "2a", 0.598, 0, 0.6291], ["O", "2a", 0.6261, 0, 0.4234], ["O", "2a", 0.7103, 0, 0.0074], ["O", "2a", 0.7526, 0, 0.8136], ["O", "2a", 0.7898, 0, 0.6196], ["O", "2a", 0.8264, 0, 0.4044], ["O", "2a", 0.8776, 0, 0.1976], ["O", "2a", 0.9014, 0, 0.9899], ["O", "2a", 0.9494, 0, 0.8037], ["O", "2a", 0.9754, 0, 0.5872]], "relaxed_in": "r²SCAN", "starting_structure": "a calculated one from the Materials Project"}, "values": {"electron_frohlich_coupling": null, "electron_polaron_binding_meV": null, "electron_polaron_mass_m_e": null, "hole_frohlich_coupling": null, "hole_polaron_binding_meV": null, "hole_polaron_mass_m_e": null, "mean_longitudinal_polar_phonon_meV": null}, "ground_state": {"method": "r²SCAN", "program": "dft", "energy_above_hull_meV_per_atom": 24, "magnetic_order": "none"}, "notes_on_the_results": {"notes": ["A vibration at Γ is imaginary, at 396i cm⁻¹, so the crystal would distort. That vibration's kinetic energy is 53% Ti and 47% O.", "ε∞ is 5.14. What follows is for the undistorted crystal, and leaves out any vibration that stays imaginary with the long wave's own field. By the others, 1/ε∞ − 1/ε₀, as a mean over directions, is 0.170. The longitudinal polar modes that screen most lie between 45 and 124 meV. Of all this, only ε∞ counts as a value.", "Electrons, at Γ: the conductivity mass is 0.86, and α uses ⟨√m⟩² = 0.99. Summed over the polar modes, α is 2.22, and with a mean phonon of 83 meV the length √(ħ/2mω) is 6.8 Å. The polaron is bound by 190 meV, and its mass is 1.5. With the band's anisotropy, the coupling is taken to add to the polaron's mass as α = 2.61 would in a round band. By direction and band, the masses run from about 0.46 to 2.7 or more, so one mass stands for them only roughly. None of these numbers for the electrons counts as a value, since the crystal would distort.", "Holes, at Γ: their bands are flat in some direction, so they have no mass, and the model doesn't apply.", "The remaining notes are on the crystal's structure and ground state.", "Another structure of this formula, one from the Materials Project in space group P1, lies 19 meV per atom below the crystal."]}, "run_times": {"this_property": ["r²SCAN DFPT Γ-point phonons, permittivity and Born charges with their ground state (30 atoms, 48 k-points, further k-points of its own for the field's response): 3.2 min on 16 vCPUs (AMD EPYC).", "r²SCAN single point with band energies (30 atoms, 24 k-points, bands at 105 k-points): 39 s on 16 vCPUs (AMD EPYC).", "Together these used 62 vCPU-minutes."]}}